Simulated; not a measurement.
{"formula": "La4As3", "space_group": "I-43d", "property": "surface energy and work function", "of": {"face": "(1 1 0)", "terminations": ["As, with LaAs at 0.78 Å beneath it as cut", "LaAs, with 2 La at 0.85 Å beneath it as cut"]}, "method": {"name": "r²SCAN+rVV10 on a slab", "program": "dft", "known_error": "In our r²SCAN tests, work functions were 0.2 eV too low on average and up to 0.7 (37 faces of 16 crystals), and five elements' mean surface energies within 21% of measurement; compounds' are untested."}, "notes": ["The surface stress is rough: in our test on one face of a metal, it went from 0.8 to 1.9 N/m with the mesh and the thickness.", "The cut breaks 20.1 La–As (3.03 to 3.34 Å) and 10.1 La–La (3.57 to 3.98 Å) bonds per nm², for the two new faces together.", "The slab's two sides differ, so its energy and stress are their means, and any pair of numbers is in the order of the terminations.", "The slab is bare and stoichiometric. A learned potential (PET-OMat) chose its cut and starting positions, from which r²SCAN+rVV10 relaxed it, with its middle held. A reconstruction may have been missed, and no other thickness was tried."], "values": {"mean_surface_energy_J_per_m2": 1.13, "work_function_eV": [3.32, 2.94], "mean_tensile_surface_stress_averaged_over_directions_N_per_m": 0.2, "outer_atoms_move_out_from_slab_middle_A": [{"As": -0.28}, {"As": -0.09, "La": -0.08}]}, "structure": {"cell": {"a": 9.18}, "sites": [["La", "16c", 0.0678, 0.0678, 0.0678], ["As", "12a", 0.375, 0, 0.25]], "relaxed_in": "r²SCAN+rVV10", "starting_structure": "a calculated one from the Materials Project", "slab": {"atoms": 28, "thickness_A": 13.0, "surface_cell": {"a": 7.95, "b": 7.95, "gamma": 109.5}}}, "ground_state": {"method": "r²SCAN+rVV10", "program": "dft", "energy_above_hull_meV_per_atom": 21, "magnetic_order": "none"}, "notes_on_the_results": {"notes": ["Another cut of this face gives 1.13 J/m², as the mean of its two sides."]}, "run_times": {"this_property": ["The learned potential PET-OMat, first guess at the structure, which DFT may not use (14 atoms): 10 s on 4 vCPUs (AMD EPYC).", "The learned potential PET-OMat, screening and relaxations of candidate slabs, 3 runs (at most 112 atoms): from 55 s (1 face) to 2.7 min (8 faces) on 16 vCPUs (AMD EPYC), summing to 4.8 min.", "r²SCAN+rVV10 relaxation in a fixed cell, 7 runs (cell with vacuum): from 76 s (28 atoms, 25 k-points, 5 steps) to 14 min (84 atoms, 10 k-points, 6 steps) on 16 vCPUs (AMD EPYC), summing to 35 min.", "r²SCAN+rVV10 single point, 13 runs: from 35 s (14 atoms, 490 k-points) to 10 min (84 atoms, 21 k-points, cell with vacuum) on 16 vCPUs (AMD EPYC), summing to 41 min.", "Together these used 21 vCPU-hours.", "These runs were for 7 cuts of its faces together."]}}